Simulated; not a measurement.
{"formula": "Rb3OsO5", "space_group": "Cmcm", "property": "Mössbauer parameters", "of": {"nucleus": "189Os"}, "method": {"name": "r²SCAN", "program": "dft", "known_error": "These runs use the DFT code's usual PAW data, as the ground state did."}, "notes": ["The parameters are for atoms at rest. Velocities are for the γ ray of 36.2 keV. The coupling is eQVzz, for the ground level's tabulated quadrupole moment Q of +860 mb (Stone, IAEA, INDC(NDS)-0833, 2021).", "The hyperfine field rests on the calculated magnetic order, leaves out its orbital and dipolar parts, which can be as large, and isn't given as a value. It has hardly been tested at this nucleus, and may be several times off.", "The isomer shift is against a source of ¹⁸⁹Ir, from the density at the nucleus by a straight line that is fitted to the measured shifts of 5 sites. So few sites, none of them in an alloy, make the known error itself unsure, and three of them are complex ions, which we calculated in salts of our own choice. We haven't compared this nucleus's calculated couplings with measured ones.", "Spin–orbit coupling is left out, which can move the gradients at and beside Os. In our tests it moved some heavy elements' by next to nothing, and Bi's in Bi₂Se₃ by over half.", "The gradients are those of the magnetic state, whose order, uneven filling of the orbitals or slight distortion can give a site a gradient or an asymmetry that the structure's symmetry forbids.", "The gradient at Os depends on how its open d shell is filled, which spin–orbit coupling, left out here, can change. In our tests on four salts of Fe with nearly degenerate d orbitals, the splittings were mostly 1.6 to 3 times too large.", "The remaining notes are on the crystal's structure and ground state.", "The magnetic orders were compared without spin–orbit coupling, which is strong on Os, and can change which is lowest.", "r²SCAN can choose the wrong magnetic order, or give one to a crystal that really has none."], "caution": "The crystal's structure or ground state is in some doubt; see the notes after the results.", "structure": {"cell": {"a": 9.358, "b": 8.415, "c": 8.68}, "sites": [["Rb", "4c", 0, 0.198, 0.25], ["Rb", "8e", 0.2703, 0, 0], ["Os", "4c", 0, 0.742, 0.25], ["O", "4c", 0, 0.5262, 0.25], ["O", "8f", 0, 0.1617, 0.5679], ["O", "8g", 0.2004, 0.7388, 0.25]], "relaxed_in": "r²SCAN", "starting_structure": "a guess, made by putting other elements into another crystal's structure, and relaxing or resizing it with learned potentials"}, "values": {"sites": {"Os": {"isomer_shift_mm_per_s": -2.26, "quadrupole_coupling_mm_per_s": -38.23, "Vzz_1e21_V_per_m2": -53.7, "asymmetry": 0.58, "Vzz_axis": "along a (towards a neighbouring O)", "contact_hyperfine_field_T": null}}}, "ground_state": {"method": "r²SCAN", "program": "dft", "energy_above_hull_meV_per_atom": 0, "magnetic_order": "antiferromagnetic"}, "notes_on_the_results": {"notes": ["At Os the calculation gives a contact hyperfine field of size 29.9 T.", "By Löwdin's projections in the DFT code, Os's d orbitals hold 5.55 electrons, and dxy + dx²−y² − (dxz + dyz)/2 − dz² is −0.19, with z along the axis of Vzz. These counts move charge from anions to cations, so they compare only between sites with like neighbours, and to about 0.03 electron. A positive imbalance makes Vzz more positive, but uneven p orbitals, which aren't counted, often outweigh it.", "The remaining notes are on the crystal's structure and ground state.", "The ground state's band edges weren't searched for again with spin–orbit coupling, so its gap with that may be too wide.", "Without a U, the gap in r²SCAN of a compound with moments on an open d shell can be several times too narrow."]}, "run_times": {"this_property": ["r²SCAN single point with electric field gradients (36 atoms, 128 k-points, spin-polarised): 50 s on 16 vCPUs (Intel Xeon).", "r²SCAN single point (36 atoms, 128 k-points, spin-polarised): 86 s on 16 vCPUs (Intel Xeon).", "Together these used 36 vCPU-minutes."]}}